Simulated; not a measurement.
{"formula": "CaTe", "space_group": "Fm-3m", "property": "surface energy and band edges", "of": {"face": "(1 1 0)", "termination": "half a plane of CaTe, with CaTe at 2.24 Å beneath it as cut"}, "method": {"name": "r²SCAN+rVV10 on a slab, with HSE06 for the band edges that are marked so", "program": "dft", "known_error": "In our tests on ten faces, ionisation energies were on average 0.4 eV off in HSE06 and 0.8 in r²SCAN, and up to 1.1 and 1.7 too low (MgO), and seven faces' affinities 0.3 and 0.4 eV off on average, and up to 0.9 and 1.2; the surface energy is untested."}, "notes": ["The cut leaves half of one plane on each side, and a face that ends in a whole plane can have very different values.", "The cut breaks 14.0 Ca–Te (3.17 Å) bonds per nm², for the two new faces together.", "The slab is bare and stoichiometric. A learned potential (PET-OMat) chose its cut and starting positions, from which r²SCAN+rVV10 relaxed it, with its middle held. A reconstruction may have been missed.", "The remaining notes are on the crystal's structure and ground state.", "The gap in r²SCAN+rVV10 is typically 20 to 30% too narrow, by our tests.", "With spin–orbit coupling a gap in r²SCAN+rVV10 is usually too narrow, so it needn't be nearer the real one than the gap without."], "caution": "The crystal's structure or ground state is in some doubt; see the notes after the results.", "values": {"surface_energy_J_per_m2": 0.67, "ionisation_energy_eV": 4.81, "electron_affinity_eV": 2.93, "ionisation_energy_hse06_eV": 4.99, "electron_affinity_hse06_eV": 2.7, "gap_at_face_eV": 1.88, "tensile_surface_stress_averaged_over_directions_N_per_m": 0.4, "outer_atoms_move_out_from_slab_middle_A": {"Ca": -0.29, "Te": 0.03}}, "measured": ["Measured on CaTe (Fm-3m): electron affinity 3.53 eV (temperature dependence of conductivity and thermionic emission)."], "structure": {"cell": {"a": 6.347}, "sites": [["Ca", "4a", 0, 0, 0], ["Te", "4b", 0.5, 0.5, 0.5]], "relaxed_in": "r²SCAN+rVV10", "starting_structure": "a measured one from the Crystallography Open Database", "slab": {"atoms": 40, "thickness_A": 22.4, "surface_cell": {"a": 6.35, "b": 8.98, "gamma": 90.0}}}, "ground_state": {"method": "r²SCAN+rVV10", "program": "dft", "energy_above_hull_meV_per_atom": 0, "magnetic_order": "none"}, "notes_on_the_results": {"notes": ["The values leave out spin–orbit coupling, which takes the crystal's gap from 1.88 to 1.60 eV, and can move both band edges.", "Another cut of this face gives 0.81 J/m².", "The remaining notes are on the crystal's structure and ground state.", "Learned potentials relaxed some other structures of this formula and put them higher, and DFT didn't calculate them, so one may still be lower."]}, "run_times": {"this_property": ["The learned potential PET-OMat, first guess at the structure, which DFT may not use (2 atoms): 15 s on 4 vCPUs (AMD EPYC).", "The learned potential PET-OMat, screening and relaxations of candidate slabs, 3 runs (at most 128 atoms): from 20 s (1 face) to 44 s (8 faces) on 16 vCPUs, summing to 89 s.", "r²SCAN+rVV10 relaxation in a fixed cell (10 atoms, 16 k-points, cell with vacuum, 4 steps): 21 s on 4 vCPUs (Intel Xeon Platinum 8124M).", "r²SCAN+rVV10 single point, 2 runs: 3 s (2 atoms, 200 k-points) and 13 s (10 atoms, 25 k-points, cell with vacuum) on 4 vCPUs.", "r²SCAN+rVV10 relaxation in a fixed cell (14 atoms, 16 k-points, cell with vacuum, 3 steps): 19 s on 4 vCPUs (Intel Xeon).", "r²SCAN+rVV10 relaxation in a fixed cell, 8 runs (cell with vacuum): from 5 s (14 atoms, 12 k-points, 4 steps) to 57 s (60 atoms, 6 k-points, 5 steps) on 16 vCPUs (AMD EPYC), summing to 3.1 min.", "r²SCAN+rVV10 single point, 11 runs: from 8 s (2 atoms, 220 k-points) to 85 s (20 atoms, 20 k-points, cell with vacuum) on 4 vCPUs (Intel Xeon), summing to 4.8 min.", "r²SCAN+rVV10 single point, 7 runs (cell with vacuum): from 12 s (22 atoms, 16 k-points) to 2.1 min (60 atoms, 8 k-points) on 16 vCPUs, summing to 4.1 min.", "r²SCAN+rVV10 single point with band energies, 5 runs (cell with vacuum): from 8 s (14 atoms, 25 k-points, bands at 23 k-points) to 4.0 min (60 atoms, 8 k-points, bands at 14 k-points) on 16 vCPUs, summing to 5.7 min.", "r²SCAN+rVV10 single point with band energies (2 atoms, 5×5×5 k-mesh, bands at 1 k-point): 4 s on 4 vCPUs (Intel Xeon).", "HSE06 single point with band energies (2 atoms, 5×5×5 k-mesh, bands at 1 k-point): 12 s on 16 vCPUs (Intel Xeon).", "HSE06 single point, 5 runs (cell with vacuum): from 5 s (10 atoms, 9 k-points) to 49 s (22 atoms, 4 k-points) on 16 vCPUs, summing to 2.8 min.", "Together these used 5.0 vCPU-hours.", "These runs were for 5 cuts of its faces together."]}}